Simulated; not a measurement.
{"formula": "MnAgZn", "space_group": "P4/nmm", "property": "relaxed structure and formation energy", "method": {"name": "r²SCAN", "program": "dft", "known_error": "On magnetic metals in our tests, it missed measured formation enthalpies by 0.08 eV per atom and volumes by 2% on average. Its competing phases and elements may have used any of our builds. Put on one zero, their energies agreed within 0.13 meV per atom in nine of ten, but about one magnetic run in fifty ended in another state."}, "notes": ["A learned potential took the relaxation's first steps, and DFT finished it. No distortion of lower symmetry was looked for, except any that an order of spins or orbitals brings, so the crystal may be unstable against one.", "The hull is built from a list of measured and predicted phases of these elements, in the same method. Most of those were relaxed by a learned potential and then loosely by DFT, which in a few left the potential's cell as it was.", "In our tests the cohesive energies of 22 transition metals missed by 0.4 eV per atom on average, and a compound carries its elements' errors in proportion.", "The states at the Fermi level are averaged over about 0.1 eV.", "The formation energy is relative to antiferromagnetic δ-Mn (lower in r²SCAN than its usual form), fcc Ag and hcp Zn.", "Our list of phases has no other structure of this formula, so none was compared.", "r²SCAN can give a metal moments that are too large, or that the real one lacks, and can choose the wrong order.", "r²SCAN's large moments on Mn made several metals' volumes over 5% too large in our tests."], "values": {"formation_energy_eV_per_atom": -0.04, "energy_above_hull_meV_per_atom": 34, "cohesive_energy_eV_per_atom": 2.56, "band_gap_eV": 0.0, "states_at_fermi_level_per_eV_per_atom": 0.41, "unenhanced_sommerfeld_coefficient_mJ_per_K2_per_mol_of_atoms": 0.96, "density_g_per_cm3": 8.27, "volume_Å3_per_atom": 15.27, "magnetic_order": "antiferromagnetic", "kind_of_order_is_decided_in_this_method": true, "net_moment_μB_per_formula_unit": 0.0, "dimensions_of_bonding": 3, "is_polar": false, "nearest_neighbours_Å": {"Mn–Zn": 2.67, "Ag–Zn": 2.74}, "neighbours": {"Mn": "4 Zn at 2.67 Å and 8 Mn (4 at 2.68 and 4 at 2.91 Å) [cuboctahedron]", "Ag": "4 Zn at 2.74 Å and 8 Ag (4 at 2.91 and 4 at 2.92 Å) [cuboctahedron]", "Zn": "4 Mn at 2.67 Å, 4 Ag at 2.74 Å and 4 Zn at 2.91 Å [cuboctahedron]"}, "shortest_distances_of_other_pairs_Å": {"Mn–Ag": 3.51}, "lowest_mixture_of_other_formulas": [{"formula": "MnZn", "space_group": "Pm-3m", "share_of_atoms": 0.667, "formation_energy_eV_per_atom": -0.111, "structure_is_from": "the Materials Project"}, {"formula": "Ag", "share_of_atoms": 0.333}], "energy_above_that_mixture_meV_per_atom": 34}, "structure": {"origin_choice": 2, "cell": {"a": 2.912, "c": 10.803}, "sites": [["Mn", "2c", 0.25, 0.25, 0.0791], ["Ag", "2c", 0.25, 0.25, 0.4044], ["Zn", "2c", 0.25, 0.25, 0.7631]], "relaxed_in": "r²SCAN", "before_relaxation": {"source": "a calculated one from the Alexandria database", "space_group": "P4/nmm", "origin_choice": 2, "cell": {"a": 2.831, "c": 10.621}, "sites": [["Mn", "2c", 0.25, 0.25, 0.0547], ["Ag", "2c", 0.25, 0.25, 0.3969], ["Zn", "2c", 0.25, 0.25, 0.7869]]}}, "run_times": {"relaxation_and_ground_state": ["The learned potential PET-OMat, first guess at the structure, which DFT may not use (6 atoms): 11 s on 4 vCPUs (AMD EPYC).", "r²SCAN single point, 10 runs (spin-polarised): from 8 s (6 atoms, 128 k-points) to 25 s (6 atoms, 972 k-points) on 4 vCPUs (AMD EPYC), summing to 2.5 min.", "r²SCAN single point, 3 runs (spin-polarised, light settings): from 13 s (12 atoms, 216 k-points) to 22 s (24 atoms, 128 k-points) on 16 vCPUs (AMD EPYC), summing to 53 s.", "r²SCAN relaxation, 5 runs (spin-polarised): from 9 s (6 atoms, 400 k-points, 6 steps) to 40 s (12 atoms, 200 k-points, 11 steps) on 16 vCPUs (AMD EPYC), summing to 94 s.", "r²SCAN single point with band energies (6 atoms, 972 k-points, bands at 238 k-points, spin-polarised): 22 s on 16 vCPUs (AMD EPYC).", "Together these used 56 vCPU-minutes."]}}